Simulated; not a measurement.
{"formula": "MgGaAlO4", "space_group": "P4_122", "property": "refractive index and optical absorption", "method": {"name": "r²SCAN by independent particles, moved to HSE06's gap, without excitons, local fields, phonons or spin–orbit coupling", "program": "dft", "known_error": "In our tests on 54 crystals with direct gaps over 1.2 eV, it missed the refractive index measured below the gap by 3% on average, while Abbe numbers were about a quarter too high, and absorption near the edge was often only half the measured."}, "notes": ["The remaining notes are on the crystal's structure and ground state.", "The gap in r²SCAN is typically 20 to 30% too narrow, by our tests."], "caution": "The crystal's structure or ground state is in some doubt; see the notes after the results.", "structure": {"cell": {"a": 5.811, "c": 8.202}, "sites": [["Mg", "4c", 0.2501, 0.2501, 0.375], ["Ga", "4a", 0, 0.2557, 0], ["Al", "4b", 0.5, 0.2559, 0], ["O", "8d", 0.0301, 0.258, 0.7579], ["O", "8d", 0.2581, 0.4798, 0.9835]], "relaxed_in": "r²SCAN", "starting_structure": "a calculated one from the Open Quantum Materials Database"}, "values": {"refractive_index_at_long_wavelengths": 1.74, "electronic_permittivity": 3.03, "refractive_index_at_589_nm": 1.76, "birefringence_at_long_wavelengths": 0.0, "birefringence_at_589_nm": 0.0, "abbe_number": 62, "onset_of_direct_absorption_at_1_per_μm_eV": 6.19, "onset_above_band_gap_eV": 0.31, "onset_of_direct_absorption_at_10_per_μm_eV": 6.6, "direct_absorption_at_589_nm_per_μm": 0, "efficiency_of_an_ideal_solar_cell_0.5_μm_thick_by_direct_absorption_percent": 0.0}, "ground_state": {"method": "r²SCAN", "program": "dft", "energy_above_hull_meV_per_atom": 30, "magnetic_order": "none"}, "notes_on_the_results": {"notes": ["Every transition is moved up by 1.02 eV, which makes the least direct gap 5.87 eV, as in HSE06. That is also its band gap.", "The transition across r²SCAN's least direct gap, at Γ, is weak: its Kane energy 2|p|²/m is 0.02 eV, as a mean over polarisations (0.00 across c and 0.05 along c). The first transition at that point whose mean Kane energy is 1 eV or more lies 0.32 eV higher.", "Direct absorption that is under 1 per μm, but can still matter in a thick piece, begins at the least direct gap of 5.87 eV.", "Up to 13 eV, the mean ε₂, smoothed by 0.1 eV, has a peak of 4.0 at 11.1 eV.", "The onsets share the error of HSE06's gap. In our tests on crystals other than halides to which it gave 4 to 6 eV, HSE06 missed 14 measured band gaps by 0.4 eV on average, nearly always too narrow, and 28 edges of absorption by as much, either way.", "The remaining notes are on the crystal's structure and ground state.", "The crystal lies 30 meV per atom above another structure of this formula, one from OQMD in space group P4_122 too but with its atoms arranged differently."]}, "run_times": {"this_property": ["HSE06 single point (28 atoms, 32 k-points): 25 s on 16 vCPUs (AMD EPYC).", "r²SCAN single point with independent-particle optics, 2 runs (28 atoms, 64 k-points): 27 s (1 k-point for the optics, 46 empty bands) and 8.7 min (68 empty bands, k·p interpolation between the k-points) on 4 vCPUs (AMD EPYC).", "Together these used 43 vCPU-minutes."]}}